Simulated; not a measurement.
{"molecule": "WCl5(NCMe)", "what": "The cross section and rate for the ionisation of (acetonitrile)pentachlorotungsten by electrons, with its polarisability, in the gas", "formula": "C2H3Cl5NW", "ligands": {"NCMe": "acetonitrile"}, "about": "Each species is calculated as one molecule in vacuum, in its lowest form found. Molecules are chosen to fill series, and some have never been made.", "series": ["The ions of MCl5(NCMe), in the gas", "The ions of WCl5L (L neutral), in the gas"], "method": {"structure": "The lowest form found of the neutral, a doublet, from starts that the learned potential OrbMol-v2 proposed. It was relaxed in ωB97X-D3(BJ), in PySCF.", "cross_section": "The binary-encounter-Bethe (BEB) model of Kim and Rudd (Phys. Rev. A 50, 3954), a formula with no fitted constant, on the binding and kinetic energies of Hartree–Fock orbitals from PySCF 2.15.1. Those are in def2-TZVP. The level with the largest share (88%) of the orbital that ωB97X-D3(BJ)'s ion lacks is moved to ωB97M-V's vertical ionisation energy, as is any that lies above that, and the others keep Hartree–Fock's energies, which are often too deep. The rates depend strongly on those levels, so they're rougher than the peak. It's the total over all the ions that a collision gives, but leaves out excitation followed by autoionisation. Orbitals of like energies are listed together. Atoms beyond Ne have that basis uncontracted, and SBKJC core potentials, after Huo and Kim (Chem. Phys. Lett. 319, 576). Ionisation from those cores is left out.", "on_G₀W₀'s_levels": "The same sum, on ωB97X-D3(BJ)'s orbitals in that basis, with their binding energies from PySCF's G₀W₀ (density-fitted, by analytic continuation), and with no level moved. Each estimates a band of the photoelectron spectrum, without spin–orbit coupling, though beyond about 20 eV a real band often breaks up into satellites. Levels that DFT puts deeper than 40 eV only keep DFT's energies, and are marked so. A level's make-up is Löwdin's, in the free atoms' orbitals. Each spin has levels of its own, which only roughly stand for the ion's multiplets.", "dipole_and_polarisability": "ωB97M-V without its VV10 term, in PySCF, with all electrons in x2c-TZVPPall and diffuse functions. The polarisability is the electronic part alone, from the dipole in small static fields."}, "checks_against_measurements": ["On 1 measured peak cross section of a transition metal's compound, BEB on Hartree–Fock's levels is off by 0.30 Å² (2.0%), but that is too few to judge. BEB on G₀W₀'s levels is off by 9.7%.", "The rates, and the cross sections away from the peak, aren't checked.", "On 23 measured first photoelectron bands of transition metals' compounds (mostly closed shells), G₀W₀ is off by a mean of 0.25 eV (2.6%) and at most 0.7 eV, which passes the limit of 5% that was set beforehand. Their deeper levels aren't checked.", "On 16 measured polarisabilities (of hydrides, halides, three metallocenes and OsO4), ωB97M-V is off by a mean of 0.31 Å³ (3.6%), which passes the limit of 6% that was set beforehand, as do its trends. It had no case like this one, so this counts as unchecked."], "doubts": ["Some of these results are doubtful; see the notes after them."], "vertical_ionisation_energy_eV": {"ωB97M-V": 8.23, "PBE0-D3(BJ)": 7.91, "r²SCAN-D4": 7.63, "B2GP-PLYP-D3(BJ)": 7.71}, "Hartree–Fock_orbitals_[binding_eV,kinetic_eV,electrons]": [[10.5, 40.5, 1, "moved to the ionisation energy"], [11.3, 25.8, 3], [11.9, 24.7, 5], [12.0, 25.9, 3], [12.3, 23.8, 1], [12.7, 26.1, 2], [13.5, 25.4, 2], [13.7, 29.9, 2], [14.0, 23.3, 3], [14.6, 27.4, 2], [14.7, 21.2, 2], [14.8, 35.0, 1], [15.3, 26.4, 2], [15.7, 34.2, 2], [15.8, 31.9, 1], [16.1, 26.5, 2], [16.4, 33.2, 1], [18.7, 27.5, 4], [19.5, 41.6, 2], [21.3, 45.8, 2], [28.7, 15.7, 4], [29.4, 16.1, 4], [29.9, 35.4, 2], [30.2, 17.5, 2], [36.0, 61.2, 2], [56.6, 50.6, 2], [58.0, 50.4, 2], [59.1, 50.2, 2], [98.5, 37.0, 2], [309.0, 435.8, 4], [426.1, 601.9, 2]], "BEB_cross_section_Å²": {"10 eV": 0.162, "12 eV": 0.492, "15 eV": 3.05, "20 eV": 8.91, "30 eV": 17.1, "50 eV": 23.9, "70 eV": 25.3, "100 eV": 24.5, "200 eV": 19.3, "500 eV": 11.2, "1000 eV": 6.79}, "its_peak": {"eV": 73, "Å²": 25.3}, "BEB_rate_coefficient_for_Maxwellian_electrons_m³_per_s": {"kT = 2 eV": {"value": 5e-16, "with_the_methods'_highest_and_lowest_ionisation_energies": [5e-16, 5.9e-16]}, "kT = 3 eV": {"value": 4.4e-15, "with_the_methods'_highest_and_lowest_ionisation_energies": [4.4e-15, 4.7e-15]}, "kT = 5 eV": {"value": 3.1e-14, "with_the_methods'_highest_and_lowest_ionisation_energies": [3.1e-14, 3.2e-14]}, "kT = 10 eV": {"value": 1.7e-13, "with_the_methods'_highest_and_lowest_ionisation_energies": [1.7e-13, 1.7e-13]}}, "on_G₀W₀'s_levels": {"G₀W₀_levels_[binding_eV,kinetic_eV,electrons,make-up]": [[8.1, 43.5, 1, "49% W 5d, 47% Cl 3p"], [10.3, 26.2, 3, "100% Cl 3p"], [10.8, 24.8, 4, "99% Cl 3p"], [11.1, 25.6, 5, "98% Cl 3p"], [11.5, 27.2, 2, "93% Cl 3p"], [12.3, 25.6, 2, "88% Cl 3p"], [12.6, 23.4, 1, "80% Cl 3p"], [12.7, 27.9, 3, "77% Cl 3p"], [12.9, 27.7, 1, "62% Cl 3p"], [13.2, 28.9, 3, "70% Cl 3p"], [13.3, 22.2, 2, "71% Cl 3p, 28% W 5d"], [13.7, 27.2, 2, "68% Cl 3p, 22% W 5d"], [14.4, 26.9, 2, "69% Cl 3p"], [14.6, 33.8, 4, "37% N 2p, 24% C 2p"], [17.2, 43.3, 2, "36% N 2p, 30% C 2p"], [17.5, 28.3, 4, "62% C 2p, 23% H 1s"], [19.0, 44.3, 2, "31% C 2p, 21% N 2p"], [24.0, 15.8, 4, "92% Cl 3s"], [24.5, 16.1, 4, "93% Cl 3s"], [25.6, 22.9, 2, "51% Cl 3s"], [25.9, 31.5, 2, "30% C 2s, 28% Cl 3s"], [30.7, 62.2, 2, "44% N 2s, 28% C 2s"], [51.6, 50.3, 4, "98% W 5p", "DFT's"], [52.2, 50.2, 2, "98% W 5p", "DFT's"], [87.8, 37.4, 2, "98% W 5s", "DFT's"], [282.6, 435.3, 4, "99% C 1s", "DFT's"], [394.5, 601.2, 2, "99% N 1s", "DFT's"]], "BEB_cross_section_Å²": {"10 eV": 0.176, "12 eV": 1.33, "15 eV": 5.28, "20 eV": 12.4, "30 eV": 21.7, "50 eV": 28.8, "70 eV": 29.9, "100 eV": 28.6, "200 eV": 22.1, "500 eV": 12.7, "1000 eV": 7.66}, "its_peak": {"eV": 68, "Å²": 29.9}, "BEB_rate_coefficient_for_Maxwellian_electrons_m³_per_s": {"kT = 2 eV": 8.5e-16, "kT = 3 eV": 6.9e-15, "kT = 5 eV": 4.4e-14, "kT = 10 eV": 2.2e-13}, "agreement": "Its first level, at 8.07 eV, is 1% below ωB97M-V's vertical ionisation energy without its spin–orbit shift. Its peak is 18% above that on Hartree–Fock's levels, and its rate at kT = 3 eV is 56% above theirs."}, "in_ωB97M-V": {"dipole_moment_D": 8.56, "mean_polarisability_Å³": 23.1}, "atoms_in_ωB97X-D3(BJ)_Å": "W 0.000 0.000 0.000; Cl 1.793 -1.360 0.355; Cl -2.127 0.703 -0.413; Cl 0.396 -0.096 -2.282; Cl 1.018 1.998 0.168; Cl -0.466 -0.040 2.270; C -2.175 -4.272 -0.369; C -1.518 -2.980 -0.254; N -1.002 -1.968 -0.165; H -2.911 -4.231 -1.173; H -2.673 -4.508 0.573; H -1.430 -5.037 -0.591", "notes_on_the_results": {"doubts": ["ωB97M-V lies 0.33 eV outside the other functionals' range for the vertical ionisation energy, so the main value is unsure. In smaller compounds of transition metals where it did so, CCSD(T) usually lay towards the others."]}, "run_times": ["ωB97X-D3(BJ) relaxations of a neutral species, with its vibrations, and its single points in four functionals and with spin–orbit coupling, and its ions at that structure, its Hartree–Fock orbitals and its dipole in small fields, in PySCF (12 atoms): 2,133 s on 16 vCPUs (AMD EPYC).", "ωB97X-D3(BJ) single points of a neutral and its cation, with the neutral's Hartree–Fock orbitals and G0W0 levels, in PySCF (12 atoms): 404 s on 16 vCPUs (AMD EPYC)."]}